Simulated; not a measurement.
{"formula": "La2FeCrO6", "space_group": "P2_1/c", "property": "lattice thermal conductivity", "of": {"temperature_K": 600}, "method": {"name": "the phonons' Boltzmann equation with three-phonon, four-phonon and isotope scattering but none by spins, and wave-like tunnelling between branches, on forces from r²SCAN+U", "program": "The DFT code, phono3py 4.13 and FourPhonon 1.3, with our own scripts for the force constants", "known_error": "In our test of r²SCAN near 300 K on 7 crystals with such strongly damped phonons, it was typically a factor of 1.4 from the measured value, and mostly too low. None of those was a metal or a magnet, or held hydrogen."}, "notes": ["The crystal is taken as perfectly ordered, and any mixing of its elements on one kind of site, as in a solid solution, would usually lower the conductivity, and greatly if their masses differ widely.", "The conductivity is a mean over directions, for the perfect lattice as it is at 0 K, whether or not that survives to this temperature.", "The force constants were fitted to the forces in 70 randomly displaced supercells, with Born charges found by perturbation theory with PBEsol+U, on the crystal as relaxed in that, with a U of 2.8 eV on Cr and 3.5 eV on Fe.", "The forces are those of the ferrimagnetic state that was calculated, at 0 K. Heat that the spins carry is left out, and so is their scattering of phonons. That scattering would lower the lattice's part, above all where the spins are disordered. In our test at 300 K, MnF₂, MnO and MnTe, and NiO and Fe₂O₃ with a U, came out at 0.7 to 1.4 times their measured conductivities, but Cr₂O₃ at 3.4 times.", "The strongest bonds set the cubic forces' share, which says little of a loosely held atom.", "The carriers' medians are weighted by the heat that each mode carries, and that of the free path needn't be the product of the other two. These medians follow whichever modes still carry the heat, so more scattering can raise them.", "Branches are counted from the lowest at each wavevector.", "The phonons' mesh has 405 wavevectors, and a listed mode's share of the heat is that of all its equivalent wavevectors together. The modes nearest Γ also stand for the longer waves that the mesh misses, so their shares, and those of the lowest frequencies, depend on the mesh.", "Tunnelling between branches is in the conductivity, and is left out of the shares of the heat and of the medians.", "The heat capacity and the diffusivity too are the vibrations' alone.", "Wavevectors q are in the reciprocal axes of the conventional cell.", "The remaining notes are on the crystal's structure and ground state.", "In our tests on oxides, the gap in r²SCAN with a U missed measured ones by 0.5 eV on average, and was about as often too wide as too narrow.", "r²SCAN+U can choose the wrong magnetic order, or give one to a crystal that really has none."], "caution": "Some of these results are doubtful; see the notes after them.", "structure": {"cell": {"a": 5.539, "b": 5.546, "c": 9.59, "beta": 125.31}, "sites": [["La", "4e", 0.2438, 0.0298, 0.7501], ["Fe", "2a", 0, 0, 0], ["Cr", "2d", 0.5, 0, 0.5], ["O", "4e", 0.1805, 0.2153, 0.4605], ["O", "4e", 0.2454, 0.7194, 0.4605], ["O", "4e", 0.3262, 0.0137, 0.2522]], "relaxed_in": "r²SCAN+U (U = 2.5 eV on Fe and 1 eV on Cr)", "starting_structure": "a calculated one from the Materials Project"}, "values": {"conductivity_W_per_m_K": 2.6, "conductivity_by_axis_W_per_m_K": {"a": 2.8, "b": 2.4, "c": 2.5}, "principal_conductivities_W_per_m_K": [2.4, 2.5, 2.8], "isotopically_pure_conductivity_W_per_m_K": 2.6, "conductivity_in_100_nm_grains_W_per_m_K": 2.0, "conductivity_by_axis_within_one_100_nm_grain_W_per_m_K": {"a": 2.2, "b": 2.0, "c": 2.0}, "frequency_below_which_heat_is_carried_in_100_nm_grains_cm-1": {"50%": 66, "90%": 268}, "percent_of_heat_by_the_lowest_three_branches_in_100_nm_grains": 67, "lattice_thermal_diffusivity_mm2_per_s": 0.79, "isochoric_heat_capacity_MJ_per_m3_K": 3.24, "heat_carriers": {"median_free_path_nm": 28, "median_speed_km_per_s": 3.2, "median_lifetime_ps": 6.5, "percent_of_heat_capacity_that_carries_half_the_heat": 0.26}, "frequency_below_which_heat_is_carried_cm-1": {"50%": 55, "90%": 236}, "percent_of_heat_by_frequency_cm-1": {"0 to 50": 34, "50 to 100": 45, "100 to 150": 5, "150 to 200": 3, "200 to 250": 5, "250 to 300": 3, "300 to 350": 2, "over 350": 4}, "percent_of_heat_by_branch": {"1": 25, "2": 27, "3": 23, "4": 1, "5": 3, "6": 2, "7 to 60": 19}, "modes_that_carry_the_most_heat": [{"branch": 3, "at": "q = (1/9, 0, −1/45)", "equivalent_wavevectors": 2, "frequency_cm-1": 53, "speed_km_per_s": 6.5, "lifetime_ps": 17, "percent_of_heat": 5.8}, {"branch": 3, "at": "q = (1/9, 0, −2/9)", "equivalent_wavevectors": 2, "frequency_cm-1": 56, "speed_km_per_s": 6.4, "lifetime_ps": 14, "percent_of_heat": 4.8}, {"branch": 2, "at": "q = (0, 1/9, 0)", "equivalent_wavevectors": 2, "frequency_cm-1": 26, "speed_km_per_s": 3.8, "lifetime_ps": 37, "percent_of_heat": 3.8}, {"branch": 3, "at": "q = (1/9, 1/9, −1/45)", "equivalent_wavevectors": 4, "frequency_cm-1": 66, "speed_km_per_s": 5.7, "lifetime_ps": 6.5, "percent_of_heat": 2.9}, {"branch": 3, "at": "q = (1/9, 1/9, −2/9)", "equivalent_wavevectors": 4, "frequency_cm-1": 68, "speed_km_per_s": 5.6, "lifetime_ps": 6.0, "percent_of_heat": 2.6}, {"branch": 3, "at": "q = (0, 0, 1/5)", "equivalent_wavevectors": 2, "frequency_cm-1": 55, "speed_km_per_s": 6.1, "lifetime_ps": 8.2, "percent_of_heat": 2.6}, {"branch": 1, "at": "q = (0, 0, 1/5)", "equivalent_wavevectors": 2, "frequency_cm-1": 30, "speed_km_per_s": 3.5, "lifetime_ps": 25, "percent_of_heat": 2.5}, {"branch": 1, "at": "q = (1/9, 1/9, −1/45)", "equivalent_wavevectors": 4, "frequency_cm-1": 34, "speed_km_per_s": 3.1, "lifetime_ps": 16, "percent_of_heat": 2.1}], "heat_capacity_weighted_anharmonic_linewidth_percent_of_frequency": 5.4, "cubic_forces_at_classical_thermal_displacements_percent_of_harmonic": 19, "four_phonon_percent_of_heat_carrying_phonons_scattering": 11, "tunnelling_percent_of_conductivity": 25}, "ground_state": {"method": "r²SCAN+U", "program": "dft", "energy_above_hull_meV_per_atom": 9, "magnetic_order": "ferrimagnetic"}, "notes_on_the_results": {"notes": ["The direction of the lowest principal value lies along b.", "The conductivity would be 9% higher without four-phonon scattering, and unchanged in the relaxation-time approximation.", "Our own correction for the longest sound waves, which phono3py's mesh samples poorly, gives 15% of the conductivity.", "The grains' walls are taken to scatter every phonon. The conductivity in grains includes 0.64 W/(m K) of tunnelling, which was calculated again with the walls' scattering added to the modes' widths. The values by axis within one grain include tunnelling.", "Tunnelling isn't calculated again for the mean values without four-phonon scattering and with one isotope of each element, but is held at 0.64 W/(m K).", "By the fitted force constants, the lowest optical mode at Γ is 83 cm⁻¹, moving the atoms mostly along b, with 86% of its kinetic energy on La and 14% on O; and the lowest mode of the waves that double the cell, at q = (0, 0, 1/2), is 67 cm⁻¹, moving the atoms mostly along b, with 77% of its kinetic energy on La and 13% on O. A mode can be low because its atoms are heavy, so these shares needn't show which atom is held most loosely.", "At 600 K its phonons are strongly damped. Heat then also shifts their frequencies, which is left out, and can change the value by a third or more.", "A separate calculation of its harmonic spectrum, by frozen waves, found no imaginary mode at its own wavevectors."]}, "run_times": {"this_property": ["Drawing of randomly displaced supercells: 2 s on 4 vCPUs (AMD EPYC).", "r²SCAN+U single point, 74 runs (spin-polarised): from 17 s (60 atoms, 6 k-points) to 89 s (100 atoms, 2×2×2 k-mesh) on 16 vCPUs (AMD EPYC), summing to 51 min.", "PBEsol+U single point (20 atoms, 36 k-points, spin-polarised): 18 s on 4 vCPUs (AMD EPYC).", "PBEsol+U single point (20 atoms, 150 k-points, spin-polarised): 13 s on 16 vCPUs (AMD EPYC).", "PBEsol+U relaxation (20 atoms, 36 k-points, spin-polarised, 5 steps): 16 s on 16 vCPUs (AMD EPYC).", "PBEsol+U single point with band energies, 3 runs (20 atoms, 150 k-points, spin-polarised): from 16 s (bands at 17 k-points) to 26 s (bands at 95 k-points) on 16 vCPUs (AMD EPYC), summing to 64 s.", "PBEsol+U DFPT permittivity and Born charges with their ground state (20 atoms, 72 k-points, further k-points of its own for the field's response, spin-polarised): 61 s on 16 vCPUs (AMD EPYC).", "phono3py and FourPhonon, phonon Boltzmann transport with three-phonon scattering and randomly sampled four-phonon processes, after a fit of force constants to given forces (20 atoms, 405 three-phonon q-points): 8.4 min on 16 vCPUs (AMD EPYC).", "Together these used 17 vCPU-hours."]}}